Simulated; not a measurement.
{"formula": "KNiPO4·H2O", "space_group": "Pmn2_1", "property": "piezoelectric response", "method": {"name": "r²SCAN+U (U = 2.4 eV on Ni), from the Berry phases and stresses of strained cells, the Born charges and the vibrations at Γ, at 0 K", "program": "dft", "known_error": "In our tests of r²SCAN on three crystals like wurtzite, d₃₃ was 2 to 20% from the measured one, and a soft crystal's coefficients, or those whose electrons' and atoms' parts largely cancel, can be much further off; none of those tests was on a magnet."}, "notes": ["The coefficients are the independent ones of one domain, in Voigt's notation, with x along a and y in the plane of a and b. e is for a held strain, and d for a free crystal. Both change sign in the inverted crystal.", "The remaining notes are on the crystal's structure and ground state.", "In our tests on oxides of divalent Mn or Ni, the gap in r²SCAN with a U was mostly too narrow, by up to 1.8 eV.", "r²SCAN+U can choose the wrong magnetic order, or give one to a crystal that really has none."], "values": {"largest_longitudinal_e_C_per_m2": null, "largest_longitudinal_d_pC_per_N": null, "largest_shear_d_pC_per_N": null, "size_of_hydrostatic_d_pC_per_N": null, "largest_longitudinal_g_mV_m_per_N": null, "largest_thickness_coupling_k2_percent": null, "largest_shear_thickness_coupling_k2_percent": null, "largest_clamped_film_e31f_C_per_m2": null, "largest_harvesting_figure_GPa": null, "e_C_per_m2": null, "d_pC_per_N": null}, "structure": {"cell": {"a": 5.544, "b": 8.208, "c": 4.723}, "sites": [["K", "2a", 0, 0.0459, 0], ["Ni", "2a", 0, 0.4837, 0.1341], ["H", "4b", 0.1403, 0.308, 0.5515], ["P", "2a", 0, 0.7104, 0.5596], ["O", "2a", 0, 0.2911, 0.4296], ["O", "2a", 0, 0.6814, 0.8792], ["O", "2a", 0, 0.8916, 0.4966], ["O", "4b", 0.2221, 0.6243, 0.4155]], "relaxed_in": "r²SCAN+U (U = 2.4 eV on Ni)", "starting_structure": "a calculated one from the Materials Project"}, "ground_state": {"method": "r²SCAN+U", "program": "dft", "energy_above_hull_meV_per_atom": 0, "magnetic_order": "antiferromagnetic"}, "notes_on_the_results": {"notes": ["No reliable coefficients were found. With the atoms free, the lowest eigenvalue of the elastic constants, which counts a shear's constant twice, is −158.0 GPa, and still −62.5 GPa with the vibrations and strains stiffened by their likely error, so in this method the structure is mechanically unstable. The lowest eigenvalue belongs to the strain ε₅, with x along a and y in the plane of a and b. What the strained cells gave in r²SCAN+U follows. Those numbers are for a cell that is held in this shape, and don't count as results. Elastic constants, with the atoms free and no field: C₁₁ = 146, C₁₂ = 26.7, C₁₃ = 33.6, C₂₂ = 81.6, C₂₃ = 36.8, C₃₃ = 125, C₄₄ = 31.3, C₅₅ = −79.0 and C₆₆ = 13.0 GPa. Piezoelectric stress coefficients, with x along a and y in the plane of a and b: e₁₅ = 1.66, e₂₄ = 0.15, e₃₁ = −0.12, e₃₂ = 0.00 and e₃₃ = −0.30 C/m²."]}, "run_times": {"this_property": ["r²SCAN+U finite-difference Γ-point phonons with their ground state (40 atoms, 24 k-points, spin-polarised): 14 min on 16 vCPUs (AMD EPYC).", "r²SCAN+U single point with Berry-phase polarisation, 70 runs (40 atoms, spin-polarised): from 17 s to 52 s (both of those: 45 k-points) on 16 vCPUs (AMD EPYC), summing to 43 min.", "HSE06 single point (40 atoms, 9 k-points, spin-polarised): 47 s on 16 vCPUs (AMD EPYC).", "HSE06 DFPT permittivity and Born charges with their ground state (40 atoms, 9 k-points, further k-points of its own for the field's response, spin-polarised): 3.0 min on 32 vCPUs (AMD EPYC).", "Together these used 17 vCPU-hours."]}}